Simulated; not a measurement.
{"formula": "Pd3Si", "space_group": "Pnma", "property": "dilute substitutional solute", "of": {"solute": "Ga"}, "method": {"name": "r²SCAN supercell, relaxed in a fixed cell and corrected for its strain", "program": "dft", "known_error": "In pure non-magnetic metals, plain r²SCAN missed 22 measured heats of solution by 0.13 eV on average and up to 0.5, 32 changes of volume by 0.6 Å³ and up to 3.8, with transition metals' the worst, and 18 bindings with a vacancy by 0.07 eV and up to 0.2, and all three heats at saturation were 0.3 to 0.7 eV too high; no compound was checked."}, "notes": ["One atom of Ga took the place of one of Si or Pd in a supercell of 64 atoms that repeats every 10.6 Å, and the atoms were relaxed in the fixed cell. Each of three unlike sites was calculated.", "An element's sites are numbered in the order in which the structure lists them."], "caution": "The crystal's structure or ground state is in some doubt; see the notes after the results.", "values": {"replaces": "Si", "heat_of_solution_from_its_element_eV": -1.83, "chemical_potential_of_the_replaced_atom_for_that_heat_from_its_element_eV": -2.33, "heat_of_solution_at_saturation_eV": 0.09, "change_of_volume_Å3_per_solute_atom": 1.8}, "structure": {"cell": {"a": 5.829, "b": 7.549, "c": 5.276}, "sites": [["Pd", "4c", 0.0055, 0.25, 0.0973], ["Pd", "8d", 0.1777, 0.0525, 0.6759], ["Si", "4c", 0.393, 0.25, 0.9692]], "relaxed_in": "r²SCAN", "starting_structure": "a calculated one from the Materials Project"}, "ground_state": {"method": "r²SCAN", "program": "dft", "energy_above_hull_meV_per_atom": 0, "magnetic_order": "none"}, "notes_on_the_results": {"notes": ["Its heat of solution on Si is −1.83 eV, counted from α-Ga (space group Cmce), so dissolving it gives off heat. That is for the growth of the host that favours the solute most, with a chemical potential, counted from the element at 0 K, of −2.33 eV for Si, in equilibrium with solid Pd₉Si₂ from the Materials Project. The heat would be 0.22 eV on Pd1 and 0.45 eV on Pd2, in the growth that favours each. So those differences needn't be site preferences. The Ga prefers the site of Si to that of Pd1 by 2.40 eV where the host is grown poorest in Si, and the site of Si to that of Pd1 by 1.01 eV where it is poorest in Pd. At saturation the heat on Si is 0.09 eV, with chemical potentials, counted from the elements at 0 K, of −1.90 eV for Ga and −2.30 eV for Si, in equilibrium with solid Pd₁₃Ga₅ from the Materials Project and solid Pd₅Ga (structure by analogy). That heat depends on how stable solid Pd₅Ga really is, for which only a predicted structure was used. The higher the heat at saturation, the less dissolves.", "With the Ga on Si, relaxing moves the nearest atoms: 8 Pd by 0.06 Å outwards on average. The Ga ends 0.06 Å off the site, and as nearest neighbours has 8 Pd at 2.43 to 2.60 Å. By the cell's stress and the host's bulk modulus, each atom of Ga would swell the crystal by 1.8 Å³, or 13% of a mean atom's volume. This state has no moments, and no run started with one on the solute.", "On Pd1 the Ga would change the volume by +2.1 Å³, and has 6 Pd at 2.57 to 2.75 Å and 3 Si at 2.61 to 2.94 Å. On Pd2 it would change the volume by +2.7 Å³, and has 9 Pd at 2.63 to 3.07 Å and 3 Si at 2.66 to 2.72 Å.", "No site between the atoms was calculated. Each cell was relaxed again after the Ga had been pushed 0.3 Å off its place, so that no symmetry could hold it. That gained no more than 0.02 eV. A lower form may still have been missed. Zero-point motion and the entropy of vibrations are left out.", "The remaining notes are on the crystal's structure and ground state.", "Learned potentials relaxed some other structures of this formula and put them higher, and DFT didn't calculate them, so one may still be lower."]}, "run_times": {"this_property": ["Choice of a supercell: 2 s on 16 vCPUs (AMD EPYC).", "r²SCAN single point (16 atoms, 576 k-points): 17 s on 16 vCPUs (AMD EPYC).", "r²SCAN single point, 8 runs: from 11 s (16 atoms, 576 k-points) to 4.5 min (64 atoms, 144 k-points) on 16 vCPUs (AMD EPYC), summing to 16 min.", "r²SCAN relaxation in a fixed cell, 9 runs (64 atoms, 3×3×3 k-mesh): from 61 s to 1.8 min (both of those: 4 steps) on 16 vCPUs (AMD EPYC), summing to 12 min.", "Together these used 7.7 vCPU-hours.", "Its runs, timed or not, include those on the perfect crystal, but not any shared ones behind its elements' energies and its competing phases."]}}